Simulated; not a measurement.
{"formula": "KSn(CO3)(PO4)", "space_group": "P2_1", "property": "Bader charges", "method": {"name": "r²SCAN, with Bader's analysis of the density", "program": "our DFT code", "known_error": "In our tests on over 100 crystals, our DFT code's and VASP's mean charges of an element differed by 0.01 e in the median, and by about 0.3 e at most, in perchlorates, where our DFT code's match a calculation with all the electrons."}, "notes": ["Sites are numbered by element in the order of the structure's list, and are given only where an element's atoms differ by 0.05 e or more.", "A Bader charge is not an oxidation state: in a salt it's usually smaller, and in an alloy it also counts how the atoms share the space.", "Our own script averages the atoms' charges, and gives any maximum of the density on a bond between two like atoms of a non-metal or metalloid to those atoms.", "The values leave out spin–orbit coupling.", "The remaining notes are on the crystal's structure and ground state.", "The gap in r²SCAN is typically 20 to 30% too narrow, by our tests."], "structure": {"cell": {"a": 5.067, "b": 6.489, "c": 9.588, "beta": 98.51}, "sites": [["K", "2a", 0.0811, 0, 0.1416], ["Sn", "2a", 0.2704, 0.9092, 0.6555], ["C", "2a", 0.4623, 0.9008, 0.9128], ["P", "2a", 0.303, 0.4069, 0.5675], ["O", "2a", 0.1193, 0.4046, 0.4257], ["O", "2a", 0.2016, 0.9014, 0.866], ["O", "2a", 0.2544, 0.5941, 0.6571], ["O", "2a", 0.2578, 0.2216, 0.6594], ["O", "2a", 0.3936, 0.3968, 0.192], ["O", "2a", 0.4071, 0.9092, 0.4656], ["O", "2a", 0.4425, 0.4038, 0.9617]], "relaxed_in": "r²SCAN", "starting_structure": "a calculated one from the Alexandria database"}, "values": {"mean_charges_e": {"K": 0.91, "Sn": 2.69, "C": 2.31, "P": 3.91, "O": -1.4}, "charges_of_unlike_sites_e": {"O1": -1.51, "O2": -1.25, "O3": -1.52, "O4": -1.51, "O5": -1.23, "O6": -1.5, "O7": -1.3}, "mean_basin_volumes_Å3": {"K": 21.4, "Sn": 10.0, "C": 3.3, "P": 2.7, "O": 16.4}}, "ground_state": {"method": "r²SCAN", "program": "our DFT code", "energy_above_hull_meV_per_atom": 15, "magnetic_order": "none"}, "notes_on_the_results": {"notes": ["The basins leave out 2% of the cell, where the density is under 0.001 electrons per bohr³."]}, "run_times": {"this_property": ["Our DFT code, r²SCAN single point with Bader charges (22 atoms, 126 k-points): 19 s on 16 vCPUs (Intel Xeon)."]}}